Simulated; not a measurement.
{"formula": "BaLaCo2O6", "space_group": "P4/mmm", "property": "orbital make-up of the electronic states", "method": {"name": "r²SCAN+U (U = 2.3 eV on Co), with Löwdin's projections of the states", "program": "our DFT code", "known_error": "In our tests on eleven compounds of Cr to Ni, VASP's U, which acts on other orbitals than our DFT code's, gave the d states 1 to 9 points more of the valence edge, in one made the lowest empty state another band's, and moved the d states' centre up by up to 0.4 eV and the anion's p down by up to 0.6 in the five where those were compared, while another choice of orbitals often changes a share by 10 to 60% of itself."}, "notes": ["Our DFT code projects the states on free atoms' orbitals, made orthogonal by Löwdin's method, and our own script averages over energy, so counts and shares are approximate.", "A shell's centre is the mean energy of the middle 80% of its filled states, over all its element's atoms, and its marks are the means around their 10% and 90% points. Its count includes its share of the bonds, so a formally empty shell has one too.", "What a shell has below the lowest energy that is counted, as in the 2s bands of N, O and F, is left out, so its count can be short.", "Energies are from the Fermi level, and states are counted down to −12 eV, or −17 for Ba 5p. A shell may have gaps between its marks, so its centre is a mean and needn't be a level. Weight in a distant band can pull a mark far out, and the centre too.", "The U lowers the filled states of the shell that it acts on and raises the empty ones, so these figures depend on its size.", "Densities of states are of both spins, and are converged to about 5%, except beside narrow peaks and in dips. Those at the Fermi level are averaged over about 0.1 eV, so beside a steep edge they take in its tail.", "The rest of the states lies in shells that aren't named, such as most elements' outer s, or in no orbital, as between the atoms. Most metals' empty p shells aren't projected on, so their neighbours' counts and shares take in part of that weight.", "The empty d shell of Ba is projected on for the shares, and not for the counts.", "The d shells of Ba and La are wide enough to take in part of the neighbours' states, so their weight in the filled states and at the Fermi level can be too high.", "The f shell of La is empty in the free atom, so its count is mixed in from other states, and its weight in the filled states and at the Fermi level depends much on the projection.", "These states are calculated without spin–orbit coupling, which would split Ba 5p.", "The remaining notes are on the crystal's structure and ground state.", "r²SCAN+U can choose the wrong magnetic order, or give one to a crystal that really has none."], "caution": "The crystal's structure or ground state is in some doubt; see the notes after the results.", "values": {"filled_shells": {"Ba 5p": {"electrons_per_atom": 5.9, "centre_eV": -10.7, "lower_mark_eV": -11.0, "upper_mark_eV": -8.8}, "La 5d": {"electrons_per_atom": 1.1, "centre_eV": -2.92, "lower_mark_eV": -5.6, "upper_mark_eV": -1.3}, "La 4f": {"electrons_per_atom": 0.2, "centre_eV": -1.95, "lower_mark_eV": -4.7, "upper_mark_eV": -0.8}, "Co 3d": {"electrons_per_atom": 6.8, "centre_eV": -5.2, "lower_mark_eV": -7.1, "upper_mark_eV": -1.6}, "O 2p": {"electrons_per_atom": 5.0, "centre_eV": -2.62, "lower_mark_eV": -5.7, "upper_mark_eV": -0.9}}, "states_at_the_fermi_level_per_eV_per_atom": 0.16, "mean_states_per_eV_per_atom_in_ranges_from_the_fermi_level": {"−1.5 to 0 eV": 0.65, "−0.3 to 0 eV": 0.2, "0 to 0.3 eV": 0.14, "0 to 1.5 eV": 0.35}, "shares_at_the_fermi_level_percent": {"O 2p": 72, "Co 3d": 23, "the rest": 4}, "states_at_the_fermi_level_per_eV_per_atom_of_its_element": {"Ba 5d": 0.002, "La 5d": 0.004, "La 4f": 0.003, "Co 3d": 0.18, "O 2p": 0.19}}, "structure": {"cell": {"a": 3.953, "c": 7.661}, "sites": [["Ba", "1a", 0, 0, 0], ["La", "1b", 0, 0, 0.5], ["Co", "2h", 0.5, 0.5, 0.2508], ["O", "1c", 0.5, 0.5, 0], ["O", "1d", 0.5, 0.5, 0.5], ["O", "4i", 0, 0.5, 0.2689]], "relaxed_in": "r²SCAN+U (U = 2.3 eV on Co)", "starting_structure": "a calculated one from the Materials Project"}, "ground_state": {"method": "r²SCAN+U", "program": "our DFT code", "energy_above_hull_meV_per_atom": 69, "magnetic_order": "antiferromagnetic"}, "notes_on_the_results": {"notes": ["Within 1.5 eV of the Fermi level the density of states, per eV and atom and averaged over about 0.1 eV, is highest (1.18) at −0.80 eV. It stays above half of that from −2.73 to −0.63 eV. Within 1.5 eV of the Fermi level it is lowest (0.049) at +0.75 eV.", "The remaining notes are on the crystal's structure and ground state.", "Learned potentials relaxed some other structures of this formula and put them higher, and DFT didn't calculate them, so one may still be lower.", "The electrons with a U may settle in several states, and this is the lowest that a search found in this cell.", "The crystal comes out as a metal with its U, which suits insulators: a U favours moments, and an order of charges or orbitals that would open a gap can be missed."]}, "run_times": {"this_property": ["Our DFT code, r²SCAN+U single point with density of states, 2 runs (10 atoms, 405 k-points, 2,601-point k-mesh for the density of states, spin-polarised): 69 to 74 s each on 16 vCPUs (Intel Xeon).", "Of these, the runs added for the analysis of the shells used 18 vCPU-minutes.", "Of these, the runs added for the analysis of the Fermi level used 20 vCPU-minutes."]}}